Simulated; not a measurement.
{"formula": "Mn2PdCuSb2", "space_group": "R3m", "property": "magnetic ground state among collinear orders", "method": {"name": "r²SCAN", "program": "dft", "known_error": "On metals of V to Ni other than oxides and halides in our tests, it told rightly whether a magnet has a net moment or is an antiferromagnet in 82 of 96, made strong magnets' net moments 14% too large on average, and gave moments to 13 of 22 that have no magnetic order. Its competing phases and elements may have used any of our builds. Put on one zero, their energies agreed within 0.13 meV per atom in nine of ten, but about one magnetic run in fifty ended in another state."}, "notes": ["The moments are spins alone, and a site's is that within a sphere whose radius is about 0.4 of its atom's shortest bond.", "A label such as Mn1 counts that element's sites, in the structure's order.", "The values with spin–orbit coupling rest on a further run, with no atom moved and the spins started along c. All the others leave it out.", "The polarisation is averaged over about 0.1 eV.", "Moments that are too large can reverse the polarisation's sign, as they do in iron.", "In our tests r²SCAN made most magnetic metals' net moments too large, a few by over half. A weak moment can be several times too large, and even a large one may not be real.", "r²SCAN's large moments on Mn made several metals' volumes over 5% too large in our tests."], "caution": "Some of these results are doubtful; see the notes after them.", "values": {"magnetic_order": "ferromagnetic", "kind_of_order_is_decided_in_this_method": true, "net_moment_μB_per_formula_unit": 9.05, "magnetisation_T": 0.9, "site_moments_μB": {"Mn1": 4.23, "Mn2": 4.24, "Pd": 0.14, "Cu": 0.09, "Sb1": -0.04}, "spin_polarisation_at_fermi_level_percent": 74, "with_spin_orbit": {"sizes_of_spin_moments_μB": {"Mn": 4.24}, "net_spin_moment_μB_per_formula_unit": 9.05}, "without_it_on_the_same_k_points": {"sizes_of_spin_moments_μB": {"Mn": 4.24}, "net_spin_moment_μB_per_formula_unit": 9.05}, "list_of_orders": [{"order": "parallel spins", "energy_meV_per_magnetic_atom": 0}, {"order": "spins opposed in none of the Mn1–Mn1 pairs at 4.35 Å, none of the Mn2–Mn2 pairs at 4.35 Å and half of the Mn1–Mn2 pairs at 4.36 Å", "energy_meV_per_magnetic_atom": 38}, {"order": "spins opposed in 2/3 of the Mn1–Mn1 pairs at 4.35 Å, 2/3 of the Mn2–Mn2 pairs at 4.35 Å and 2/3 of the Mn1–Mn2 pairs at 4.36 Å", "energy_meV_per_magnetic_atom": 62}]}, "structure": {"cell": {"a": 4.346, "c": 21.388}, "sites": [["Mn", "3a", 0, 0, 0], ["Mn", "3a", 0, 0, 0.5], ["Pd", "3a", 0, 0, 0.6249], ["Cu", "3a", 0, 0, 0.1248], ["Sb", "3a", 0, 0, 0.2474], ["Sb", "3a", 0, 0, 0.7513]], "relaxed_in": "r²SCAN", "starting_structure": "a calculated one from the Alexandria database"}, "ground_state": {"method": "r²SCAN", "program": "dft", "energy_above_hull_meV_per_atom": 3}, "notes_on_the_results": {"notes": ["By their coarse meshes of k-points, the list's energies can be several meV off.", "This is the lowest state found from nine collinear starts. The list's distances and energies, per Mn, are from rougher runs with fewer k-points, on the structure relaxed from parallel spins. With the two compared states relaxed and with the full k-points, the best other state of short period (spins opposed in 2/3 of the Mn1–Mn1 pairs at 4.35 Å, 2/3 of Mn2–Mn2 at 4.35 Å and 2/3 of Mn1–Mn2 at 4.36 Å) lies 59 meV per Mn higher. An order that turns over less often, as with two layers up and two down, or unevenly, as with one spin in four, lies closer to parallel spins, at +38 meV per Mn in the rougher runs, but isn't counted as the best other state. The list leaves out further states, from +62 up.", "It isn't a half-metal: the minority spin has a gap of 0.07 eV, but the Fermi level lies 0.20 eV below it."]}}